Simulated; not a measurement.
{"material": "amorphous Si₄₅Y₃₅B₂₀ oxide", "nominal_atomic_percent": {"B": 7.34, "O": 63.3, "Si": 16.51, "Y": 12.84}, "how_its_cells_were_made": "The learned potential PET-MAD-S 1.6 cooled 6 melts of about 99 atoms (starting temperature 4100 to 4400 K) at 110 to 120 K/ps, with its pressure corrected to DFT's, to 45% of their starting temperature, and then to 300 K in a few ps. VASP, in r²SCAN+rVV10 without spin, then relaxed each glass's atoms and volume at 0 K. Springs kept the hot anions from pairing. So fast a quench leaves more disorder than a real glass has, and the composition may really crystallise or unmix.", "cell": "Number 5 of 6. One cell's values scatter about the glass's.", "atoms_in_the_cell": {"B": 7, "O": 62, "Si": 16, "Y": 13}, "structure": {"method": "A learned potential's quench, last relaxed in r²SCAN+rVV10 by our DFT code.", "cubic_cell_side_angstrom": 10.748, "positions_angstrom": {"B": [[3.83, 8.85, 9.95], [0.08, 3.61, 5.18], [4.89, 0.09, 8.7], [8.71, 9.61, 8.44], [4.6, 3.59, 7.25], [0.89, 5.93, 8.93], [6.59, 4.53, 4.86]], "O": [[9.43, 0.11, 5.56], [6.56, 9.11, 1.5], [1.49, 5.38, 2.3], [8.79, 7.31, 10.59], [7.38, 9.37, 8.25], [6.94, 5.44, 5.76], [10.67, 9.63, 3.45], [3.44, 6.57, 5.21], [3.33, 3.9, 0.91], [0.65, 6.9, 4.39], [1.37, 6.75, 7.85], [5.41, 3.91, 4.73], [0.04, 9.09, 10.73], [0.55, 2.91, 8.18], [10.47, 7.27, 1.84], [6.84, 3.74, 9.92], [4.56, 8.7, 3.11], [5.73, 7.88, 6.87], [3.47, 2.54, 3.51], [2.91, 2.32, 9.42], [0.6, 9.24, 5.96], [8.26, 1.38, 3.44], [2.28, 0.66, 6.48], [3.4, 7.61, 9.67], [10.31, 5.36, 8.54], [6.31, 6.93, 9.26], [8.65, 3.43, 7.86], [2.83, 1.11, 1.65], [5.09, 0.42, 2.55], [1.23, 3.75, 4.51], [0.18, 0.68, 10.4], [4.45, 0.81, 4.86], [3.92, 9.35, 0.49], [5.8, 3.16, 7.62], [0.69, 6.6, 10.24], [10.0, 2.55, 5.09], [9.79, 5.18, 3.24], [7.48, 1.78, 5.85], [2.33, 8.04, 2.04], [4.61, 6.85, 1.25], [3.68, 2.76, 6.58], [7.45, 6.59, 3.02], [0.65, 3.18, 0.02], [8.1, 6.96, 7.39], [6.35, 2.62, 1.48], [2.93, 8.93, 6.56], [1.92, 4.87, 9.26], [9.11, 0.12, 8.86], [8.82, 2.39, 0.27], [5.63, 0.82, 9.56], [9.8, 8.81, 8.39], [10.49, 4.55, 6.2], [7.52, 4.09, 3.88], [6.72, 9.64, 4.16], [4.91, 0.54, 7.37], [7.97, 4.72, 1.33], [4.27, 4.91, 7.29], [1.21, 10.13, 8.45], [9.11, 8.27, 5.23], [0.07, 1.65, 1.99], [2.48, 10.47, 3.64], [4.21, 9.67, 8.91]], "Si": [[10.3, 7.51, 0.24], [3.82, 1.12, 6.3], [10.36, 1.96, 0.48], [1.75, 9.95, 6.94], [10.63, 10.11, 9.39], [10.06, 9.54, 4.9], [5.89, 9.71, 2.82], [0.28, 6.23, 2.97], [3.55, 0.89, 3.27], [6.87, 7.82, 8.02], [3.9, 8.22, 1.69], [1.63, 3.24, 9.39], [7.48, 3.32, 0.58], [8.22, 5.18, 2.88], [8.8, 1.47, 4.93], [10.15, 3.96, 7.72]], "Y": [[3.65, 7.07, 7.44], [6.27, 2.04, 3.73], [4.38, 2.09, 0.34], [6.99, 4.98, 8.09], [1.1, 10.32, 1.82], [1.73, 3.14, 2.28], [7.25, 1.61, 8.03], [2.71, 5.88, 0.47], [7.04, 7.67, 5.01], [6.88, 7.13, 0.79], [10.29, 6.99, 6.67], [2.41, 8.3, 4.4], [3.3, 4.46, 5.02]]}}, "density": {"method": "The volume that VASP's r²SCAN+rVV10 gave after the learned potential's quench.", "known_error": "It was 4% from the measured density (root mean square) in 45 oxide glasses and dense films.", "g_per_cm3": 3.57}, "thermal_conductivity": {"method": "Calculated by the harmonic theory of Allen and Feldman, in r²SCAN+rVV10 without spin, by our plane-wave PAW DFT code. That relaxed the cell's atoms again at its volume, to 0.003 eV/Å, and found its force constants by perturbation theory, at 500 eV and Γ. They were interpolated to 4×4×4 wavevectors, with the long-ranged forces of the Born charges. A mode's diffusivity sums its couplings to the others by the heat flux, and we gave that sum's delta function a Gaussian's standard deviation of 1.4 meV, which is four spacings of the lower half of the modes. The modes have Bose–Einstein statistics, and the structure is frozen at every temperature. Anharmonicity, the long free paths of sound waves, any electrons' heat and a film's interfaces are left out.", "known_error": "It usually reads low, and it failed its check on films. For about 55 bulk oxide glasses at room temperature, it gave a median 0.8 of the measured value, and 0.65 to 1.1 for eight in ten. About a quarter of those were measured as diffusivities, which we multiplied by our own heat capacities. For 19 oxide and nitride films the median was 0.8 too, but that range was 0.5 to 1.6, and it predicted the changes between one laboratory's films no better than assuming none. In–Zn and In–Ga–Zn oxides read 0.45 to 0.75, and no oxide of Hf or Zr could be checked. Other temperatures are nearly unchecked, and the cold values can be much lower still, as Si₃N₄'s was at 100 K.", "cautions": ["Some of these results are doubtful; see the notes after them."], "at_300_k_w_per_m_k": 0.72, "along_x_y_and_z_at_300_k_w_per_m_k": [0.653, 0.757, 0.749], "by_temperature_w_per_m_k": {"100 K": 0.398, "150 K": 0.527, "200 K": 0.613, "250 K": 0.674, "300 K": 0.72, "400 K": 0.782, "500 K": 0.821, "600 K": 0.846}, "notes_on_the_results": {"cautions": ["In this cell, some interpolated modes away from Γ are imaginary, and are left out."]}}, "dielectric_response": {"method": "Perturbation theory in r²SCAN+rVV10 by our DFT code, on a shifted 2×2×2 mesh, with the ions' part from the harmonic modes at Γ. One soft mode can dominate that part in a cell.", "known_error": "These weren't themselves checked against measurements. In 356 oxide cells both constants were a median 2% above those of a method in VASP, whose static constant erred by about 25% against measured oxides. That one was 1.6 to 1.8 times too high for five of nine films with much La or Zr, and only 0.4 to 0.6 of the four highest measured constants, those of Nb₂O₅, SrTa₂O₆, LaLuO₃ and a bismuth borate.", "electronic_dielectric_constant": 2.91, "static_dielectric_constant": 9.36, "mean_born_charges_e": {"B": 2.27, "O": -1.87, "Si": 3.29, "Y": 3.66}}, "run_times": ["r²SCAN+rVV10 relaxation, perturbation theory with a field and Allen–Feldman sums in our DFT code (98 atoms): 421 s on 16 vCPUs (AMD EPYC)."]}